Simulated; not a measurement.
{"material": "amorphous Al₅₇Ta₄₃ oxide", "family": "optical oxide films and glasses", "design": {"base": "Al", "second": "Ta", "second_percent": 43, "third": null, "third_percent": 0, "fourth": null, "fourth_percent": 0}, "nominal_atomic_percent": {"Al": 19.45, "O": 65.87, "Ta": 14.68}, "method": "One cell of this glass, which learned potentials quenched from the melt and DFT then relaxed. One cell's values scatter about the glass's. Springs kept the hot anions from pairing. So fast a quench leaves more disorder than a real glass has, and the composition may really crystallise or unmix. VASP then calculated the cells in r²SCAN+rVV10 at one k-point, without spin. A cell counts as relaxed if no force is over 0.15 eV/Å. A learned potential proposes how the ions follow a strain or a field, and directions in which it slides are pinned. That can leave one cell's modulus a fifth too high. The moduli are Voigt's averages, an upper bound. Neighbours are counted within 1.32 times the cation's usual distance to its three nearest anions, and their means are over the cations. The mean bond length averages each kind of bond's median. The formation energy is from the elements' crystals and molecules, whose runs had their own cutoff and k-meshes, with no correction. The electrons' responses are plain r²SCAN's. The spectrum is of independent electrons on a finer mesh, with the empty bands raised by HSE06's shift. Tauc's line is fitted where α is 30,000 to 200,000 per cm, and no gap is given where it ends well below the cells' lowest transitions. The index is at 633 nm, from ε∞ in a finite field, with that spectrum's dispersion.", "check_against_measurements": {"summary": "Against measurements on dense films and bulk glasses of oxides and oxynitrides, this method's mean error, and its root-mean-square error in a change, were: density 1% low and 5% (45 cases); Young's modulus 18% low and 21% (29 cases); index 1% high and 3% (34 cases); dielectric constant κ 3% low and 37% (76 cases); Tauc gap 13% low and 23% (31 cases, and 1 with no value). Over amorphous materials of all sorts, they were 1% high and 2% for 50 bond lengths, and 1% high and 13% for 53 coordination numbers. No formation energy or thermal conductivity was compared.", "properties": {"density": {"bar": "met", "least_change_taken_as_resolved": "12%"}, "Young's modulus": {"bar": "missed, with an error in a change of 21% (23% among films), against a bar of 11% and 64% for predicting no change", "least_change_taken_as_resolved": "26%"}, "refractive index": {"bar": "missed, with an error in a change of 4.1% among films, against a bar of 3.5% and 19% for predicting no change", "least_change_taken_as_resolved": "7%"}, "dielectric constant κ": {"bar": "missed, with an error in a change of 37% (45% among films), against a bar of 15% and 90% for predicting no change", "least_change_taken_as_resolved": "57%"}, "Tauc gap": {"bar": "missed, with an error in a change of 23%, against a bar of 9% and 39% for predicting no change", "least_change_taken_as_resolved": "26%"}, "mean bond length": {"bar": "missed, with an error in a change of 2.7% among films, against a bar of 2% and 22% for predicting no change", "least_change_taken_as_resolved": "4%"}, "mean coordination number": {"bar": "missed, with an error in a change of 13% (15% among films), against a bar of 10% and 69% for predicting no change", "least_change_taken_as_resolved": "17%"}}}, "atoms_in_the_cell": {"Al": 19, "O": 66, "Ta": 15}, "density_g_per_cm3": 5.999, "youngs_modulus_gpa": 130.112, "mean_coordination": 5.059, "mean_bond_length_angstrom": 1.883, "formation_energy_ev_per_atom": -3.119, "bulk_modulus_gpa": 96.569, "shear_modulus_gpa": 51.007, "failures": [], "structure_from_the_learned_potential": {"cubic_cell_side_angstrom": 10.628, "positions_angstrom": {"Al": [[5.101, 8.44, 6.093], [2.304, 3.132, 2.085], [4.721, 5.258, 9.14], [1.244, 5.091, 4.28], [4.399, 9.639, 9.252], [9.636, 6.323, 5.506], [1.687, 10.284, 2.862], [0.008, 7.549, 2.782], [0.662, 3.476, 9.893], [2.123, 4.157, 7.898], [7.624, 10.036, 9.377], [1.546, 8.125, 5.202], [9.629, 1.178, 8.856], [0.718, 0.199, 6.1], [2.638, 8.596, 7.585], [6.519, 5.423, 6.306], [7.186, 0.041, 3.403], [3.649, 6.062, 6.14], [2.188, 0.916, 8.863]], "O": [[1.022, 6.034, 2.737], [1.07, 3.274, 3.37], [2.643, 9.795, 8.881], [0.717, 4.874, 8.782], [4.858, 3.534, 9.433], [7.26, 2.347, 8.66], [2.005, 2.749, 8.964], [6.612, 4.991, 8.033], [3.483, 9.998, 2.72], [0.871, 6.625, 0.159], [9.647, 2.906, 9.53], [1.159, 8.704, 3.585], [1.371, 3.914, 0.795], [9.836, 8.56, 1.559], [7.264, 4.003, 0.138], [7.142, 0.696, 5.051], [1.368, 3.734, 6.357], [4.628, 1.81, 7.154], [9.733, 6.766, 7.25], [7.766, 6.141, 5.296], [10.095, 4.659, 4.852], [6.877, 8.741, 6.421], [3.871, 0.979, 9.835], [1.317, 9.228, 6.545], [4.002, 2.397, 4.323], [4.451, 8.541, 7.862], [2.965, 1.607, 1.697], [10.349, 1.523, 7.145], [3.101, 5.128, 4.731], [6.373, 7.872, 1.755], [8.11, 6.264, 1.992], [3.345, 5.636, 10.208], [9.381, 7.209, 3.967], [0.868, 6.539, 5.333], [1.584, 9.74, 1.054], [3.442, 4.425, 2.268], [4.499, 9.38, 0.409], [2.186, 0.986, 7.011], [0.564, 0.688, 9.604], [8.173, 1.223, 2.519], [5.85, 6.26, 10.134], [5.653, 4.125, 5.513], [7.731, 9.064, 3.827], [8.782, 5.862, 9.745], [3.418, 7.193, 1.943], [6.13, 3.227, 2.786], [9.122, 3.38, 1.851], [9.83, 10.029, 5.474], [8.849, 0.283, 10.344], [1.806, 0.531, 4.593], [5.335, 8.148, 4.135], [3.164, 7.757, 5.858], [8.463, 10.609, 7.898], [7.631, 8.43, 9.997], [4.446, 10.144, 5.596], [5.98, 10.527, 9.027], [5.841, 5.767, 3.435], [3.576, 5.105, 7.636], [10.408, 8.615, 9.461], [8.92, 4.04, 7.225], [5.952, 1.631, 0.528], [9.549, 2.082, 4.765], [0.232, 0.738, 2.274], [5.776, 10.518, 2.407], [1.782, 7.171, 8.156], [5.286, 6.626, 6.285]], "Ta": [[3.55, 1.088, 5.605], [0.126, 6.819, 8.827], [7.267, 2.691, 1.514], [4.786, 4.28, 3.87], [10.184, 3.227, 6.176], [8.07, 10.09, 6.06], [10.055, 2.239, 2.985], [8.037, 4.148, 9.005], [7.384, 7.149, 3.541], [7.398, 6.843, 0.254], [4.667, 8.471, 2.425], [2.283, 5.847, 1.054], [5.407, 1.906, 8.837], [10.541, 9.773, 0.305], [4.406, 0.535, 1.182]]}}, "structure_relaxed_by_dft": {"cubic_cell_side_angstrom": 10.584, "positions_angstrom": {"Al": [[5.091, 8.368, 6.087], [2.305, 3.117, 2.084], [4.733, 5.254, 9.083], [1.249, 5.035, 4.287], [4.396, 9.533, 9.207], [9.61, 6.305, 5.496], [1.688, 10.248, 2.839], [0.024, 7.492, 2.735], [0.654, 3.464, 9.852], [2.097, 4.149, 7.844], [7.575, 10.017, 9.317], [1.539, 8.085, 5.163], [9.573, 1.181, 8.804], [0.71, 0.205, 6.062], [2.629, 8.541, 7.54], [6.514, 5.371, 6.29], [7.144, 0.049, 3.405], [3.626, 6.027, 6.106], [2.177, 0.923, 8.815]], "O": [[1.039, 5.984, 2.739], [1.086, 3.252, 3.376], [2.664, 9.773, 8.805], [0.686, 4.851, 8.732], [4.81, 3.536, 9.445], [7.212, 2.346, 8.629], [1.989, 2.746, 8.911], [6.514, 4.991, 8.034], [3.478, 9.947, 2.734], [0.844, 6.601, 0.188], [9.593, 2.911, 9.462], [1.161, 8.657, 3.545], [1.372, 3.887, 0.792], [9.779, 8.521, 1.545], [7.235, 4.001, 0.148], [7.077, 0.712, 5.053], [1.351, 3.753, 6.288], [4.573, 1.84, 7.128], [9.68, 6.773, 7.224], [7.756, 6.115, 5.29], [10.028, 4.641, 4.797], [6.841, 8.694, 6.469], [3.815, 1.002, 9.832], [1.309, 9.186, 6.505], [4.0, 2.374, 4.275], [4.439, 8.4, 7.86], [2.894, 1.561, 1.725], [10.302, 1.541, 7.11], [3.117, 5.086, 4.697], [6.405, 7.876, 1.773], [8.13, 6.228, 1.995], [3.348, 5.659, 10.145], [9.374, 7.205, 3.964], [0.886, 6.49, 5.333], [1.597, 9.704, 1.033], [3.463, 4.394, 2.228], [4.47, 9.322, 0.412], [2.157, 0.999, 6.966], [0.556, 0.7, 9.565], [8.157, 1.202, 2.527], [5.842, 6.239, 10.129], [5.703, 4.055, 5.472], [7.705, 9.051, 3.891], [8.752, 5.852, 9.697], [3.417, 7.161, 1.958], [6.119, 3.19, 2.746], [9.112, 3.352, 1.802], [9.796, 10.012, 5.425], [8.776, 0.33, 10.308], [1.789, 0.537, 4.553], [5.33, 8.118, 4.154], [3.155, 7.723, 5.827], [8.437, 10.573, 7.855], [7.598, 8.418, 9.938], [4.417, 10.079, 5.641], [5.92, 10.482, 8.966], [5.852, 5.747, 3.417], [3.56, 5.074, 7.596], [10.347, 8.616, 9.428], [8.781, 4.064, 7.14], [5.919, 1.598, 0.499], [9.501, 2.075, 4.744], [0.215, 0.704, 2.229], [5.756, 10.463, 2.39], [1.77, 7.141, 8.145], [5.271, 6.557, 6.215]], "Ta": [[3.536, 1.08, 5.579], [0.106, 6.812, 8.818], [7.256, 2.639, 1.475], [4.8, 4.241, 3.849], [10.103, 3.236, 6.148], [8.028, 10.025, 6.005], [10.022, 2.225, 2.961], [7.995, 4.146, 8.97], [7.389, 7.11, 3.542], [7.385, 6.845, 0.277], [4.674, 8.438, 2.441], [2.299, 5.82, 1.05], [5.353, 1.915, 8.824], [10.486, 9.777, 0.329], [4.356, 0.525, 1.17]]}}, "run_times": ["melt and quench on the learned potential PET-MAD-S 1.6 (with VASP's single points, to correct its pressure), 4 runs (99 to 100 atoms): 6,459 to 7,267 s each on 4 vCPUs (AMD EPYC).", "r²SCAN+rVV10 relaxation in VASP, 6 runs (99 to 100 atoms): 370 to 891 s each on 16 vCPUs (AMD EPYC).", "r²SCAN response to a field in VASP, 4 runs (99 to 100 atoms): 995 to 1,584 s each on 16 vCPUs (AMD EPYC, Intel Xeon).", "r²SCAN+rVV10 force constants in VASP, 4 runs (99 to 100 atoms): 459 to 736 s each on 16 vCPUs (AMD EPYC, Intel Xeon).", "r²SCAN+rVV10 elastic constants in VASP, 6 runs (99 to 100 atoms): 648 to 1,241 s each on 16 vCPUs (AMD EPYC, Intel Xeon).", "HSE06 levels in VASP, 4 runs (99 to 100 atoms): 122 to 240 s each on 16 vCPUs (AMD EPYC).", "r²SCAN optical spectrum in VASP, 4 runs (99 to 100 atoms): 583 to 690 s each on 16 vCPUs (AMD EPYC).", "melt and quench on the learned potential PET-MAD-S 1.6, 2 runs (99 to 100 atoms): 3,694 to 3,704 s each on 4 vCPUs (Intel Xeon)."]}